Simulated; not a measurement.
{"formula": "InTaO4", "space_group": "P2/c", "property": "point defect", "of": {"defect": "Cl on O's site", "site": ["O", "4g", 0.2404, 0.1202, 0.5993]}, "method": {"name": "r²SCAN supercell at one k-point, searched from several starting structures in PBEsol, corrected for its size, and set against HSE06's band edges", "program": "VASP 6.6.1, with our DFT code for the band edges and the permittivity, and pydefect 0.10.1 for the correction", "known_error": "Twenty donors' levels were 0.15 eV from measured ones on average, but the seven deeper than 0.1 eV were 0.4 off and the worst 1.4; formation energies were 0.5 eV off for Schottky and Frenkel pairs, nearly all in halides, and a like calculation of neutral oxygen vacancies was 0.8 eV off."}, "notes": ["The remaining notes are on the crystal's structure and ground state.", "In a wide-gap oxide of Ti, V, Nb, Ta, Mo or W, the gap in r²SCAN is typically 0 to 15% below the measured edge of absorption, by our tests."], "caution": "Some of these results are doubtful; see the notes after them.", "structure": {"cell": {"a": 4.842, "b": 5.799, "c": 5.168, "beta": 91.31}, "sites": [["In", "2e", 0, 0.1771, 0.25], ["Ta", "2f", 0.5, 0.6732, 0.25], ["O", "4g", 0.2404, 0.1202, 0.5993], ["O", "4g", 0.2856, 0.397, 0.0633]], "relaxed_in": "r²SCAN", "starting_structure": "a measured one from the Crystallography Open Database"}, "values": {"host_band_gap_eV": 5.3, "stable_charges": [1, 0, -1], "transition_levels": [{"charges": "+1/0", "above_valence_band_eV": 4.52, "below_conduction_band_eV": 0.78, "kind": "electron localised at the defect"}, {"charges": "0/-1", "above_valence_band_eV": null, "below_conduction_band_eV": null}], "formation_energy_with_fermi_level_at_valence_band_top_eV": {"+1": -1.37, "0": 3.15, "-1": 8.13}, "formation_energy_with_fermi_level_in_mid_gap_eV": 1.28, "growth_for_these_energies": {"favours_the_defect": "most", "chemical_potentials_from_elements_at_0_K_eV": {"Cl": -1.8, "O": -3.19}, "in_equilibrium_with": ["solid Ta₂O₅ (structure by analogy)", "solid InCl₃ (structure by analogy)", "solid In₇Cl₉ from the Materials Project"]}, "unpaired_electrons": {"+1": 0, "0": 1, "-1": 0}, "capture_of_a_carrier": {"charge_before": 0, "captures": "hole", "zero_phonon_line_eV": 4.52, "relaxation_energy_eV": 1.04, "mean_phonon_energy_meV": 67, "huang_rhys_factor": 15.5, "classical_barrier_to_nonradiative_capture_eV": 2.92, "emission_peak_if_radiative_eV": 3.48, "emission_width_at_300_K_eV": 0.67}}, "ground_state": {"method": "r²SCAN", "program": "our DFT code", "energy_above_hull_meV_per_atom": 0, "magnetic_order": "none"}, "notes_on_the_results": {"notes": ["Charges from +1 to −1 were calculated, in a supercell of 96 atoms whose images lie 11.3 Å apart. There, at one mean-value k-point, away from Γ, VASP relaxed ten defect structures with PBEsol, and then, with r²SCAN, the best at each charge that the defect held. A relaxation stops, often at its first step in the second functional, once it is predicted to gain under 4 meV more in the first or 8 meV in the second, and that gain is counted. One that runs out of steps may have up to 50 meV left. The size correction (after Kumagai and Oba) uses a static permittivity of 15 to 21 by axis. Of two sites it is on the one that is lowest at a charge of +1, by 0.09 eV in PBEsol. Its other charges were started only there, and on another site its levels may differ.", "Aligned by the mean electrostatic potential, HSE06's valence-band top lies 0.74 eV below r²SCAN's, and its conduction-band bottom 0.31 eV above r²SCAN's, whose gap is 4.25 eV with the supercell's settings. These values leave out spin–orbit coupling, which hardly changes the ground state's gap. Unless it is said below, a deep level stays put while those edges move, so its depth changes by that edge's shift.", "At the level (+1/0) the electron is localised on a single Ta (one with 1 Cl and 5 O neighbours). Its energy is taken from the orbital that it fills, in the distorted cell with that orbital empty, since r²SCAN would spread it out, and moves with the conduction-band bottom from r²SCAN to HSE06. The level (0/−1) isn't settled, since if the localised electron comes out too deep, it comes out too near the conduction band. The crossing (+1/−1) doesn't depend on that, and lies 4.75 eV above the valence-band top.", "At a charge of +1, it has 1 Ta at 2.39 Å, 2 In at 2.44 to 2.49 Å and 3 O at 2.85 to 2.88 Å, where O had 1 Ta at 1.89 Å, 2 In at 2.15 to 2.23 Å and 3 O at 2.93 to 3.07 Å. At a charge of −1, it has 1 Ta at 2.43 Å, 2 In at 2.44 to 2.48 Å and 5 O at 2.86 to 2.95 Å, where O had 1 Ta at 1.89 Å, 2 In at 2.15 to 2.23 Å and 4 O at 2.82 to 3.01 Å, and lies 0.3 Å off the site. At a charge of 0 the defect has the localised electron. 48% of its orbital is on one Ta, with 19% on another Ta nearby. The first Ta's 5 bonds to O, of 1.88 to 2.09 Å, change by between −0.01 and +0.12 Å, and its bond to Cl, of 2.39 Å, hardly changes.", "At a charge of 0 the defect can capture a hole from the valence-band top, which frees 4.52 eV. The atoms then move, by 3.0 amu^½ Å in mass-weighted distance, and give 1.04 eV to phonons, so the emission peaks at 3.48 eV. Of that relaxation, 0.28 eV is the correction for the cell's size, mostly for the ions' polarisation beyond it. The motion and its forces are only those within the cell. By the forces that set off that motion, the phonons' mean energy is 67 meV, and so the Huang–Rhys factor is 16. That makes the band 0.62 eV wide at half its height in the cold, and 0.67 eV at 300 K. The two states' parabolas cross 2.9 eV up, which is the classical barrier to capture without light. Any error in HSE06's gap passes into these energies. Stiff modes rule the phonons' mean energy, so the Huang–Rhys factor is a lower bound. The hole is taken from its band's edge, though by this method it first traps itself in this crystal, by 0.60 eV, which would lower the zero-phonon line by as much. In our tests in GaN, this method's emission peaks were 0.15 to 0.9 eV too low.", "These numbers aren't settled, and are only for information. Counted from the valence-band top, the runs put the level (0/−1) at 4.99 eV.", "Cl₂ and O₂ are taken as no richer than at 1000 K and 1 bar, and all else is at 0 K. With the Fermi level less than 1.37 eV above the valence-band top its energy is below zero, so it would form until it had pushed the Fermi level back.", "The charge 0 is stable by only 0.23 eV, which is within this method's error, so it may not be stable at all. Only the nearest neighbours are listed, so longer bonds may be left out. In such a compound of Ta, HSE06's gap may be too wide as well as too narrow, and the levels' depths err with it. The edges' error also passes into the formation energies of charged states, and of those with a shallow or localised carrier."]}, "run_times": {"this_property": ["Our DFT code, r²SCAN single point (12 atoms, 72 k-points): 6 s on 4 vCPUs (AMD EPYC 9R45).", "Our DFT code, HSE06 single point with band energies (12 atoms, 36 k-points, bands at 8 k-points): 49 s on 16 vCPUs (AMD EPYC).", "Our DFT code, r²SCAN single point with band energies (12 atoms, 128 k-points, bands at 4 k-points): 11 s on 4 vCPUs (AMD EPYC).", "Our DFT code, r²SCAN DFPT Γ-point phonons, permittivity and Born charges with their ground state (12 atoms, 72 k-points, further k-points of its own for the field's response): 18 s on 16 vCPUs (AMD EPYC).", "pydefect, finite-size charge corrections, 14 runs: 2 to 3 s each on 4 vCPUs (AMD EPYC), summing to 37 s.", "Its runs, timed or not, include those on the perfect crystal, and any on an element, but not those behind its hull of competing phases."]}}